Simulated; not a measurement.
{"formula": "K4BiPu3S8", "space_group": "R-3m", "property": "refractive index and optical absorption", "method": {"name": "r²SCAN+rVV10 by independent particles, moved to HSE06's gap, without excitons, local fields, phonons or spin–orbit coupling", "program": "dft", "known_error": "We have no test on magnets, and in our tests on 54 other crystals with direct gaps over 1.2 eV, it missed the refractive index measured below the gap by 3% on average."}, "notes": ["Spin–orbit coupling, which is left out, splits a partly filled f shell, and may change the gap and this spectrum markedly.", "The onsets share the error of HSE06's gap. We have no test on such magnets, and in our tests on four magnetic dioxides of actinides HSE06 missed the measured gap by 0.3 eV on average.", "Coordinates of k are in the reciprocal axes of the conventional cell.", "The remaining notes are on the crystal's structure and ground state.", "A partly filled 5f shell has several states in r²SCAN, and a calculation can end in one that is up to 0.1 eV per atom above the lowest, with another gap and another ranking of the magnetic orders.", "r²SCAN puts the filled 5f levels of plutonium too high and the empty ones too low, so the real gap may be much wider than r²SCAN's.", "With spin–orbit coupling a gap in r²SCAN+rVV10 is usually too narrow, so it needn't be nearer the real one than the gap without.", "r²SCAN+rVV10 can choose the wrong magnetic order, or give one to a crystal that really has none."], "caution": "Some of these results are doubtful; see the notes after them.", "structure": {"cell": {"a": 8.268, "c": 21.718}, "sites": [["K", "3a", 0, 0, 0], ["K", "9e", 0.5, 0, 0], ["Bi", "3b", 0, 0, 0.5], ["Pu", "9d", 0.5, 0, 0.5], ["S", "6c", 0, 0, 0.2354], ["S", "18h", 0.1651, 0.8349, 0.0972]], "relaxed_in": "r²SCAN+rVV10", "starting_structure": "a calculated one from the Alexandria database"}, "values": {"refractive_index_at_long_wavelengths": 2.26, "electronic_permittivity": 5.09, "refractive_index_at_589_nm": 2.39, "refractive_index_at_589_nm_by_polarisation": {"across c": 2.49, "along c": 2.17}, "birefringence_at_long_wavelengths": 0.227, "birefringence_at_589_nm": 0.318, "abbe_number": null, "onset_of_direct_absorption_at_1_per_μm_eV": 2.61, "onset_above_band_gap_eV": 0.05, "onset_of_direct_absorption_at_10_per_μm_eV": 2.96, "direct_absorption_at_589_nm_per_μm": 0, "efficiency_of_an_ideal_solar_cell_0.5_μm_thick_by_direct_absorption_percent": 10.1}, "ground_state": {"method": "r²SCAN+rVV10", "program": "dft", "energy_above_hull_meV_per_atom": 0, "magnetic_order": "ferromagnetic", "kind_of_order_is_decided_in_this_method": false}, "notes_on_the_results": {"notes": ["Every transition is moved up by 1.67 eV, which makes the least direct gap 2.57 eV, as in HSE06. That is also its band gap. The calculated cell is nearly 4 copies of a smaller one, whose bands it folds together, so the least direct gap here may be an indirect gap of that smaller cell.", "The transition across r²SCAN+rVV10's least direct gap, at a point near k = (0.33, 0, 1.13) in this cell's folded zone, is forbidden or nearly so: its Kane energy 2|p|²/m is under 0.01 eV. The first transition at that point whose mean Kane energy is 1 eV or more lies 2.70 eV higher.", "Some polarisation reaches 1 per μm at 2.61 eV, and at 2.79 eV all of them do, a spread of 0.18 eV. By axis, it is first reached at 2.61 eV across c and 2.79 eV along c.", "Up to 10 eV, the mean ε₂, smoothed by 0.1 eV, has peaks of 2.3 at 3.3 eV, 2.1 at 4.3 eV and 9.0 at 6.0 eV.", "The mean index rises by 0.1761 from 656 to 486 nm, for an Abbe number of 7.9, which doesn't count, since the crystal absorbs at or near those wavelengths.", "Sunlight (AM1.5G) offers 5.4 mA/cm² above the band gap of 2.57 eV, of which a film 500 nm thick on a mirror, with no reflection at its front, absorbs 4.8. With only the radiative loss of a perfect absorber with that gap, a film's efficiency would be 10.1%. That is as uncertain as the absorption near the edge.", "The shift exceeds the gap that it corrects, so the strength of the absorption near the edge is uncertain. Where that absorption is strong, the index is uncertain too, even at long wavelengths. In a magnet one shift for all transitions is crude, and those within an ion's own shell, which colour many such crystals, are missing. With Bi and Pu, spin–orbit coupling could lower the edge by anything from almost nothing to about 1.2 eV, and no value from this spectrum is corrected for that. If p, d or f levels of Bi and Pu form a band edge, spin–orbit coupling mixes them, which can brighten a weak or forbidden transition, though not one that parity forbids, and can shrink the spread between polarisations. r²SCAN+rVV10 misplaces the f levels of Pu, so the transitions from or to them are unreliable.", "The remaining notes are on the crystal's structure and ground state.", "The ground state's moments on plutonium are the spins alone, without the orbital moments that spin–orbit coupling brings. The real moments on plutonium, and their order, may be quite different, or they may vanish.", "The magnetic order is undecided, since the lowest states are too close to rank with confidence."]}, "run_times": {"this_property": ["HSE06 single point with band energies, 2 runs (16 atoms, 16 k-points, bands at 3 k-points, spin-polarised): 3.2 to 5.5 min each on 16 vCPUs (Intel Xeon).", "PBEsol+U single point, 2 runs (16 atoms, 9 k-points, spin-polarised): 14 to 24 s each on 4 vCPUs (Intel Xeon).", "PBEsol+U search for the lowest filling of the orbitals (16 atoms, 9 k-points, spin-polarised, light settings): 87 s on 4 vCPUs (Intel Xeon).", "r²SCAN+rVV10 single point with independent-particle optics, 2 runs (16 atoms, 98 k-points, spin-polarised): 51 s (1 k-point for the optics, 61 empty bands) and 7.5 min (113 empty bands, k·p interpolation between the k-points) on 16 vCPUs (Intel Xeon).", "Together these used 4.7 vCPU-hours."]}}